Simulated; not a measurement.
{"formula": "Li2Fe2Mo3O12", "space_group": "Pbcn", "property": "Bader charges", "method": {"name": "r²SCAN+U (U = 2.5 eV on Fe and 2.7 eV on Mo), with Bader's analysis of the density", "program": "our DFT code", "known_error": "In our tests on over 100 crystals, our DFT code's and VASP's mean charges of an element differed by 0.01 e in the median, and by about 0.3 e at most, in perchlorates, where our DFT code's match a calculation with all the electrons."}, "notes": ["Sites are numbered by element in the order of the structure's list, and are given only where an element's atoms differ by 0.05 e or more.", "A Bader charge is not an oxidation state: in a salt it's usually smaller, and in an alloy it also counts how the atoms share the space.", "Our own script averages the atoms' charges, and gives any maximum of the density on a bond between two like atoms of a non-metal or metalloid to those atoms.", "The remaining notes are on the crystal's structure and ground state.", "In our tests on oxides, the gap in r²SCAN with a U missed measured ones by 0.5 eV on average, and was about as often too wide as too narrow.", "r²SCAN+U can choose the wrong magnetic order, or give one to a crystal that really has none."], "values": {"mean_charges_e": {"Li": 0.91, "Fe": 1.59, "Mo": 2.78, "O": -1.11}, "charges_of_unlike_sites_e": {"O1": -1.04, "O2": -1.07, "O3": -1.14, "O4": -1.16, "O5": -1.12, "O6": -1.13}, "mean_basin_volumes_Å3": {"Li": 3.3, "Fe": 9.7, "Mo": 11.4, "O": 18.0}}, "structure": {"cell": {"a": 12.906, "b": 9.512, "c": 9.356}, "sites": [["Li", "8d", 0.1894, 0.2235, 0.2359], ["Fe", "8d", 0.1239, 0.253, 0.5373], ["Mo", "4c", 0, 0.4645, 0.25], ["Mo", "8d", 0.1428, 0.0947, 0.8997], ["O", "8d", 0.0133, 0.1363, 0.9295], ["O", "8d", 0.0639, 0.429, 0.6246], ["O", "8d", 0.0935, 0.3541, 0.3327], ["O", "8d", 0.164, 0.0914, 0.3949], ["O", "8d", 0.1811, 0.1699, 0.735], ["O", "8d", 0.2172, 0.1696, 0.04]], "relaxed_in": "r²SCAN+U (U = 2.5 eV on Fe and 2.7 eV on Mo)", "starting_structure": "a measured one from the Crystallography Open Database"}, "ground_state": {"method": "r²SCAN+U", "program": "our DFT code", "energy_above_hull_meV_per_atom": 24, "magnetic_order": "antiferromagnetic"}, "notes_on_the_results": {"notes": ["The basins leave out 4% of the cell, where the density is under 0.001 electrons per bohr³."]}, "run_times": {"this_property": ["Our DFT code, r²SCAN+U single point with Bader charges (76 atoms, 36 k-points, spin-polarised): 7.3 min on 16 vCPUs (Intel Xeon)."]}}